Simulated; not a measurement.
{"formula": "LuNbO4", "space_group": "I4_1/a", "property": "Seebeck coefficient against doping and temperature", "of": {"carriers": "electrons"}, "method": {"name": "Boltzmann equation at a constant relaxation time, on HSE06's bands with spin–orbit coupling, as our own script fitted them to its levels and r²SCAN's", "program": "The DFT code and BoltzTraP2 26.3.1", "known_error": "In our only tests with gaps over 1 eV in r²SCAN, on three oxides and TiCoSb, whose gaps reach 2.2 eV, it fell short of all 14 measured coefficients, typically by a third."}, "notes": ["BoltzTraP2 interpolated the bands from 231 k-points that symmetry leaves distinct, and misses further points near the edges by about 1 meV.", "Each mass is that of one parabolic band with as many electrons and the same conductivity or Seebeck coefficient.", "The values without an axis are for grains of all orientations side by side.", "While one sign of carrier conducts, the coefficient depends on how the relaxation time changes with energy, and not on its length. The second set of values has scattering in proportion to the density of states, which in doped crystals missed measurements by more, nearly always falling short, and sometimes had the wrong sign.", "Doping only moves the Fermi level in the static crystal's bands, which is crude at 10²¹ per cm³. Phonon drag and polarons are left out, and whether the crystal can be so doped or so heated isn't calculated.", "The remaining notes are on the crystal's structure and ground state.", "In a wide-gap oxide of Ti, V, Nb, Ta, Mo or W, the gap in r²SCAN is typically 0 to 15% below the measured edge of absorption, by our tests."], "caution": "Some of these results are doubtful; see the notes after them.", "values": {"net_doping_per_cm3": [1e+18, 1e+19, 1e+20, 1e+21], "seebeck_coefficient_microvolt_per_K": {"300 K": [-744, -546, -350, -165], "600 K": [-814, -616, -418, -220], "900 K": [-842, -644, -445, -246]}, "seebeck_coefficient_with_scattering_by_density_of_states_microvolt_per_K": {"300 K": [-630, -433, -246, -115], "600 K": [-757, -558, -362, -179], "900 K": [-807, -609, -411, -218]}, "seebeck_coefficient_by_axis_microvolt_per_K": {"a": {"300 K": [-748, -550, -354, -167], "600 K": [-816, -618, -419, -222], "900 K": [-843, -644, -446, -246]}, "c": {"300 K": [-709, -511, -318, -146], "600 K": [-793, -595, -397, -203], "900 K": [-839, -640, -442, -246]}}, "conductivity_over_relaxation_time_1e18_per_ohm_m_s": {"300 K": [0.0094, 0.094, 0.94, 9.0], "600 K": [0.008, 0.08, 0.8, 7.7], "900 K": [0.0067, 0.067, 0.67, 6.4]}, "conductivity_over_relaxation_time_by_axis_1e18_per_ohm_m_s": {"a": {"300 K": [0.013, 0.13, 1.3, 12], "600 K": [0.011, 0.11, 1.1, 11], "900 K": [0.0093, 0.093, 0.92, 8.9]}, "c": {"300 K": [0.0028, 0.028, 0.27, 2.2], "600 K": [0.0019, 0.019, 0.19, 1.7], "900 K": [0.0015, 0.015, 0.15, 1.4]}}, "fermi_level_above_the_conduction_band_bottom_eV": {"300 K": [-0.15, -0.08, -0.02, 0.05], "600 K": [-0.36, -0.24, -0.12, 0.01], "900 K": [-0.6, -0.42, -0.24, -0.05]}, "conductivity_mass_in_electron_masses": {"300 K": [3.0, 3.0, 3.0, 3.1], "600 K": [3.5, 3.5, 3.5, 3.7], "900 K": [4.2, 4.2, 4.2, 4.4]}, "seebeck_mass_in_electron_masses": {"300 K": [7.0, 7.0, 7.0, 7.0], "600 K": [6.0, 6.0, 6.0, 5.7], "900 K": [5.0, 5.0, 4.9, 4.7]}, "highest_power_factor_over_relaxation_time_1e10_W_per_m_K2_s": {"300 K": 24, "600 K": 37, "900 K": 39}, "doping_at_that_power_factor_per_cm3": {"300 K": 1e+21, "600 K": 1e+21, "900 K": 1e+21}, "seebeck_coefficient_at_that_power_factor_microvolt_per_K": {"300 K": -165, "600 K": -220, "900 K": -246}, "gap_of_these_bands_eV": 5.35}, "structure": {"origin_choice": 2, "cell": {"a": 5.134, "c": 10.816}, "sites": [["Lu", "4a", 0, 0.25, 0.125], ["Nb", "4b", 0, 0.25, 0.625], ["O", "16f", 0.1828, 0.0024, 0.2845]], "relaxed_in": "r²SCAN", "starting_structure": "a guess, made by putting other elements into another crystal's structure, and relaxing or resizing it with learned potentials"}, "ground_state": {"method": "r²SCAN", "program": "dft", "energy_above_hull_meV_per_atom": 0, "magnetic_order": "none"}, "notes_on_the_results": {"notes": ["The bands are r²SCAN's, corrected by a fit to HSE06's own levels at 50 k-points. Near the edges the fit misses a point that is left out of it by about 13 meV, on average.", "The bands have a gap of 5.35 eV, against a gap of 4.19 eV in r²SCAN with spin–orbit coupling.", "Within 0.3 eV of their bottom, the conduction bands have minima at Γ (one valley) and at a point near k = (0.55, 0.44, 0.08) (one valley, 0.04 eV higher). Here k is in the reciprocal axes of the conventional cell. Valleys with a barrier of under 15 meV between them count as one.", "The highest power factor is sought among the dopings of 10¹⁷ to 10²¹ per cm³ that give the coefficient the carriers' own sign, and leave the Fermi level within 0.5 eV of the gap. At 300, 600 and 900 K it is still rising at one of those limits."]}, "run_times": {"this_property": ["r²SCAN+SOC single point with band energies, 6 runs (12 atoms, 75 k-points): from 9 s (bands at 8 k-points) to 25 s (bands at 87 k-points) on 16 vCPUs (AMD EPYC), summing to 91 s.", "r²SCAN+SOC single point with band energies (12 atoms, 75 k-points, bands at 3 k-points): 18 s on 4 vCPUs (AMD EPYC).", "Gaussian-process model of a hybrid's correction to the bands, 4 runs: 2 to 3 s each on 4 vCPUs (AMD EPYC), summing to 9 s.", "HSE06+SOC single point with band energies, 3 runs (12 atoms, 32 k-points, light settings): from 45 s (bands at 12 k-points) to 63 s (bands at 18 k-points) on 16 vCPUs (AMD EPYC), summing to 2.7 min.", "BoltzTraP2, band interpolation and Boltzmann transport (12 atoms, 10 bands, 231 irreducible k-points): 6 s on 4 vCPUs (AMD EPYC).", "BoltzTraP2, band interpolation and search for valleys (12 atoms, 10 bands, 231 irreducible k-points): 3 s on 4 vCPUs (AMD EPYC).", "Together these used 70 vCPU-minutes."]}}